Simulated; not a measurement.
{"formula": "CaNbO2N", "space_group": "Pmc2_1", "property": "second-order optical susceptibility", "method": {"name": "r²SCAN perturbation theory to third order, for the electrons at low frequency with the ions held", "program": "The DFT code, with our own scripts for the figures over directions", "known_error": "In our tests on 17 crystals with gaps over 1.5 eV in r²SCAN, a main entry was typically 15% from the one measured with infrared light and at worst 3 times it, in NaNO₂, and small entries were far rougher."}, "notes": ["The response has local fields but no excitons, and keeps r²SCAN's own gap, which is about 2.1 eV on its k-mesh, though a mesh can miss the band edges.", "d is half of χ⁽²⁾, in Voigt's notation with x, y and z along a, b and c. Symmetry, and Kleinman's at low frequency, gives the entries that aren't listed, and all change sign in the inverted crystal.", "A powder's d is Kurtz and Perry's root mean square over orientations, which ignores phase matching. The largest d is a size, without its sign.", "The remaining notes are on the crystal's structure and ground state.", "The gap in r²SCAN is typically 20 to 30% too narrow, by our tests."], "structure": {"cell": {"a": 7.794, "b": 5.575, "c": 5.719}, "sites": [["Ca", "2a", 0, 0.2376, 0], ["Ca", "2b", 0.5, 0.2525, 0.0872], ["Nb", "4c", 0.2547, 0.2632, 0.5567], ["O", "2a", 0, 0.3345, 0.5433], ["O", "2b", 0.5, 0.1537, 0.4954], ["O", "4c", 0.2035, 0.039, 0.222], ["N", "4c", 0.2965, 0.4602, 0.8126]], "relaxed_in": "r²SCAN", "starting_structure": "a calculated one from the Open Quantum Materials Database"}, "values": {"powder_d_pm_per_V": 28.3, "largest_d_with_pump_and_harmonic_polarised_alike_pm_per_V": 53.7, "light_polarised_for_that_d": "along c", "d_pm_per_V": {"d33": -53.7, "d32": -14.1, "d31": -8.59}, "refractive_indices_for_light_polarised": {"along a": 2.328, "along b": 2.498, "along c": 2.64}, "miller_ratio_pm_per_V": 0.2}, "ground_state": {"method": "r²SCAN", "program": "dft", "energy_above_hull_meV_per_atom": 2, "magnetic_order": "none"}, "notes_on_the_results": {"notes": ["Miller's ratio is the powder's d over the cube of the mean linear susceptibility. The run bounds its own numerical error at 0.01 pm/V in an entry of d."]}, "run_times": {"this_property": ["r²SCAN DFPT Raman tensors and χ⁽²⁾ with their ground state (20 atoms, 48 k-points, 180-point k-mesh for the density and further k-points of its own for the field's response): 4.4 min on 16 vCPUs (Intel Xeon)."]}}